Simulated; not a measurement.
{"formula": "Fe11O12", "space_group": "P-1", "property": "refractive index and optical absorption", "method": {"name": "r²SCAN+U by independent particles, moved to HSE06's gap, without excitons, local fields, phonons or spin–orbit coupling", "program": "dft", "known_error": "We have no test on magnets, and in our tests on 54 other crystals with direct gaps over 1.2 eV, it missed the refractive index measured below the gap by 3% on average."}, "notes": ["Those differ slightly, which adds to the error of any difference between the runs, and can by itself fail a check.", "In a magnet one shift for all transitions is crude, and those within an ion's own shell, which colour many such crystals, are missing.", "The onsets share the error of HSE06's gap. In our tests on 44 magnetic insulators of 3d metals, HSE06 missed the measured gap, mostly an edge of absorption, by 0.7 eV on average, and was usually too wide.", "The remaining notes are on the crystal's structure and ground state.", "In our tests on oxides, the gap in r²SCAN with a U missed measured ones by 0.5 eV on average, and was about as often too wide as too narrow.", "r²SCAN+U can choose the wrong magnetic order, or give one to a crystal that really has none."], "caution": "The crystal's structure or ground state is in some doubt; see the notes after the results.", "values": {"refractive_index_at_long_wavelengths": 2.31, "electronic_permittivity": 5.34, "refractive_index_at_589_nm": 2.42, "refractive_index_at_589_nm_by_polarisation": {"at 16° from c": 2.21, "at 40° from b": 2.35, "at 50° from b": 2.75}, "birefringence_at_long_wavelengths": 0.137, "birefringence_at_589_nm": 0.542, "abbe_number": null, "onset_of_direct_absorption_at_1_per_μm_eV": 1.86, "onset_above_band_gap_eV": 0.02, "onset_of_direct_absorption_at_10_per_μm_eV": 2.27, "direct_absorption_at_589_nm_per_μm": 9.0, "efficiency_of_an_ideal_solar_cell_0.5_μm_thick_by_direct_absorption_percent": 25.1}, "structure": {"cell": {"a": 6.153, "b": 6.776, "c": 6.714, "alpha": 72.2, "beta": 63.88, "gamma": 76.33}, "sites": [["Fe", "1a", 0, 0, 0], ["Fe", "2i", 0.0908, 0.3165, 0.1711], ["Fe", "2i", 0.1719, 0.6724, 0.3316], ["Fe", "2i", 0.2678, 0.9974, 0.4784], ["Fe", "2i", 0.3375, 0.3247, 0.6823], ["Fe", "2i", 0.4074, 0.6807, 0.8423], ["O", "2i", 0.0568, 0.6566, 0.0777], ["O", "2i", 0.0848, 0.9947, 0.2646], ["O", "2i", 0.2276, 0.3453, 0.4137], ["O", "2i", 0.2946, 0.6639, 0.5949], ["O", "2i", 0.3824, 0.9866, 0.7466], ["O", "2i", 0.4549, 0.358, 0.9158]], "relaxed_in": "r²SCAN+U (U = 2.5 eV on Fe)", "starting_structure": "a calculated one from the Materials Project"}, "ground_state": {"method": "r²SCAN+U", "program": "dft", "energy_above_hull_meV_per_atom": 40, "magnetic_order": "antiferromagnetic"}, "notes_on_the_results": {"notes": ["Every transition is moved up by 0.49 eV, which makes the least direct gap 1.86 eV, as in HSE06. The band gap in HSE06 is 1.83 eV, and without phonons nothing is absorbed between the two.", "The transition across r²SCAN+U's least direct gap is weak: its Kane energy 2|p|²/m is 0.04 eV, as a mean over polarisations. No transition at that point up to 3.0 eV higher has a mean Kane energy of 1 eV.", "Some polarisation reaches 1 per μm at 1.86 eV, and at 2.69 eV all of them do, a spread of 0.83 eV. The first polarisation lies at 30° from c and the last at 9° from b, 75° apart.", "Up to 9 eV, the mean ε₂, smoothed, has peaks of 1.8 at 2.2 eV, 4.3 at 4.4 eV, 5.3 at 5.8 eV and 4.6 at 7.1 eV.", "Light of 589 nm lies above the direct gap, so the index there is the real part of a complex one, which we haven't tested and which can change fast with the wavelength. The mean index doesn't rise from 656 nm to 486, where it is 2.73 and 2.19, so it has no Abbe number.", "Sunlight (AM1.5G) offers 18.7 mA/cm² above the band gap of 1.83 eV, of which a film 500 nm thick on a mirror, with no reflection at its front, absorbs 17.7. With only the radiative loss of a perfect absorber with that gap, a film's efficiency would be 25.1%.", "The remaining notes are on the crystal's structure and ground state.", "The lowest calculated mixture of competing phases rests on the fitted energy of Fe, with which that metal's compounds are usually off by 0.1 eV for each of its atoms, and seldom by over 0.3. Alloys and other metal-rich compounds of Fe are left out in r²SCAN+U, and one of them might lower the mixture."]}, "run_times": {"this_property": ["HSE06 single point with band energies (46 atoms, 18 k-points, bands at 7 k-points, spin-polarised): 3.7 min on 32 vCPUs (AMD EPYC).", "PBEsol+U single point, 2 runs (46 atoms, 9 k-points, spin-polarised): 16 to 40 s each on 4 vCPUs (AMD EPYC).", "PBEsol+U search for the lowest filling of the orbitals (46 atoms, 9 k-points, spin-polarised, light settings): 2.7 min on 16 vCPUs (AMD EPYC).", "HSE06 single point with band energies (46 atoms, 18 k-points, bands at 7 k-points, spin-polarised): 31 min on 32 vCPUs (AMD EPYC).", "r²SCAN+U single point with independent-particle optics, 2 runs (46 atoms, 100 k-points, spin-polarised): 6.2 min (1 k-point for the optics, 166 empty bands) and 70 min (224 empty bands) on 16 vCPUs (AMD EPYC).", "Together these used 40 vCPU-hours."]}}